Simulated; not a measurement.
{"subject": "InAlP₂ with Zn on 6.25% of the In sites (6.8×10²⁰ cm⁻³)", "series": ["Dopants on 6.25% of the In sites of InAlP₂ (6.8×10²⁰ cm⁻³)", "Zn on In in InAlP₂"], "host": {"name": "InAlP₂", "space_group": "P-4m2", "conventional_vectors_ang": {"a": [0.0, -4.016, 0.0], "b": [4.016, 0.0, 0.0], "c": [0.0, 0.0, 5.694]}, "about": "Its lattice was relaxed beforehand in our DFT code, with r²SCAN. It's an ordered model of an alloy whose real crystals are usually disordered.", "conduction_edge_at": "M", "valence_edge_at": "Γ"}, "cell": {"about": "One neutral dopant in a periodic cell with the undoped lattice, so the dopants form an ordered array, all of them substitutional, with no pairs, clusters or compensating defects. It doesn't show whether so much can be dissolved, or how much of it would be active in a real sample. In particular, one neutral dopant can't form a negative DX centre by taking another's electron.", "formula": "In15Al16P32Zn", "nearest_dopants_apart_ang": 11.4, "vectors_ang": [[0.0, 0.0, -11.388], [8.033, 8.033, 5.694], [8.033, -8.033, -5.694]]}, "structure": {"method": "r²SCAN in VASP 6.6.1 (our patched build), on a k-mesh of 3×3×3, through Γ, with our own optimiser. PBEsol first relaxed 6 starts with no symmetry in a cell of 64 atoms: the dopant on its site, with its neighbours moved out or in, with a bond broken in either of two ways, and shaken. r²SCAN then relaxed the lowest few there, each with the symmetry that it nearly had, and the best once more with no symmetry and a bond stretched. A form with less symmetry is taken only if it's lower by about 0.03 eV. In r²SCAN, a dopant whose valence differs from the replaced atom's began with a moment, and unless one is given lost it, or was lower without it. A hybrid's own relaxation, which wasn't run, might trap a carrier that this leaves free.", "site": "In site, beside 4 P", "point_group": "-42m", "keeps_the_site's_symmetry": true, "dopant's_move_ang": 0.0, "bonds_ang": ["P 2.398", "P 2.398", "P 2.398", "P 2.398"], "the_replaced_atom's_bonds_ang": ["P 2.538", "P 2.538", "P 2.538", "P 2.538"], "atoms_near_the_dopant_ang": ["Zn 0.000 0.000 0.000", "P 0.000 1.886 1.480", "P 1.886 0.000 -1.480", "P -1.886 0.000 -1.480", "P 0.000 -1.886 1.480", "In 3.956 0.000 -0.022", "In -3.956 0.000 -0.022", "In 0.000 3.956 0.022", "In 0.000 -3.956 0.022", "Al 1.973 1.995 2.813", "Al -1.973 1.995 2.813", "Al -1.995 -1.973 -2.813", "Al 1.996 -1.973 -2.813", "Al 1.996 1.973 -2.813", "Al -1.996 1.973 -2.813", "Al -1.973 -1.995 2.813", "Al 1.973 -1.995 2.813"]}, "lattice_strain": {"method": "r²SCAN in VASP 6.6.1 (our patched build): the doped cell's stress, less the undoped cell's and corrected for the plane waves' cutoff and the forces left on its atoms, over the host's stiffness. This is the strain that would free the cell, to first order, averaged over the dopant's orientations. It includes the free carriers' own effect. The bands below are at the undoped lattice, and the gap's further change is the undoped host's under this strain, in r²SCAN.", "known_error": "Against measured lattices, for 17 dopants in Si, Ge, diamond, GaAs, GaSb and two oxides, the median error in the strain over the dopants' density was 0.25 Å³, or 9%, with every sign right, which passed our check. In those oxides, Nb's in SrTiO₃ was 1% too large, and Sn's in In₂O₃ 37% too small. It has no layered host.", "mean_linear_strain_percent": -0.253, "by_axis_percent": {"across c": -0.386, "along c": 0.014}, "linear_strain_over_the_dopants'_density_ang3": -3.71, "gap's_further_change_eV": -0.027}, "bands": {"method": "Each method is a self-consistent run in VASP 6.6.1 (our patched build) on the structure above, with a Gaussian smearing of 0.08 eV and no spin–orbit coupling. Our own script unfolds its orbitals by projecting them on the host's Bloch states. A doped cell's band edge is where most of the weight of the host's edge state has gone, so the dopant's own states may lie in the gap beyond it. Where the dopant splits degenerate states, an edge or valley is the mean of those that fold onto one k-point of the cell. Changes are from the same cell with no dopant, and an edge's own shift is against the mean potential at the cores of the host's atoms beyond the dopant's neighbours. A share on an atom is that of the weight within all the atoms' spheres. Carriers count as free where over half of their orbital (or 35%, if that gives a whole number of them) lies on the host's few states nearest the edge, or nearly all on its nearest dozen, and the edge itself holds some. Two filled orbitals that share one such state evenly count as one. The plane waves reach 430 eV, with the PAW files Al_GW, In_d_GW, P_GW and Zn_GW. The undoped host's Fermi surface for that many carriers comes from fine k-meshes of its primitive cell, in the same method, at 0 K, and gives the rigid bands' values. The unfolded band's shift and slope at 4 pairs of k-points then give the values with the dopant, and those with the same carriers in a uniform background in its place. Those points lie away from the array's Bragg planes, on HSE06's surface for the nearest of 0.5, 1, 2 or 3 carriers in the cell. An ordered array also slows an orbital just by mixing in the host's states that it folds nearby, as a random alloy wouldn't. So the slope is divided by that which the same mixture of up to 14 of the nearest would have in the rigid bands. The Fermi level and the edges keep the array's repulsion between those states, except among nearly level ones, whose mean is taken. The optical mass is ne²/ε₀ωp², with ωp unscreened, so a measured plasma edge lies lower by about √ε∞. It has no enhancement by phonons. None of these functionals has the carriers' dynamical screening, which narrows a real doped crystal's gap, and only the hybrid has part of their exchange. The array folds host states near the valence edge onto each other, and the dopant's self-consistent potential mixes them. The scattering potential is the root-mean-square matrix element between those that first become nearly level, about 0.19 eV from the edge and 0.55 Å⁻¹ apart, times the cell's volume. Where a second band is nearly level at the same wavevector, the mean includes the element with it too, which may be zero by symmetry. In the Born approximation the rate of scattering between them goes as its square. It isn't a mobility, and says nothing of scattering between other states. It's left out where the dopant mixes them strongly with further levels.", "known_error": "The masses missed our check against measured plasma energies: for 10 pairs of host and dopant, HSE06's median error was 32%, and the meta-GGAs' 19 to 34%. In HSE06, Mo in In₂O₃ got no mass, and counts as a miss. P in Ge was within 1%, Sn in In₂O₃ about 10% too light, C in GaAs 45% too heavy, and Nb in SrTiO₃ 65% too light. Two labs' masses for Al in ZnO themselves differ by a factor of 1.8. The rise of the absorption edge, or of the Fermi level over the valence edge, missed our check: for 10 donors in oxides and GaN, HSE06's was always above the measured one, by a median of 0.24 eV, or 82%, and the meta-GGAs' by 0.23 to 0.29 eV. It had the right order in 39 of the 41 pairs of one lab's samples that differ by over 0.05 eV. The gap's narrowing by carriers missed our check: for Si in β-Ga₂O₃ and Zn in GaAs, HSE06 gave only about 12% of that inferred from measurements, and the meta-GGAs about 5%. In our tests on F in ZnO and Al in Si, a cutoff of 620 eV with finer grids moved the meta-GGAs' change of gap, Fermi level and mass by at most 1%. For Al in 54 atoms of Si, a finer k-mesh moved HSE06's by 3%, 1% and under 1%. The array's shape matters. For 147 dopants in two shapes of cell, scaled to one concentration, r²SCAN's change of gap differed by a median of 0.012 eV (28% of it), and for one in ten by over 0.04 eV, or more than its own size. Between two shapes of cell, for 120 donors and acceptors in r²SCAN, the dopant's effect on the Fermi level differed by a median of 0.006 eV (2% of its depth), and for one in ten by over 0.04 eV (9%). Its effect on the mass differed by under 4% of the mass for nine in ten.", "HSE06, a screened hybrid": {"k_mesh": "2×2×2, shifted off Γ", "spin": "It was run without spin.", "outcome": "Each dopant gives 1 free hole to the host's valence band, or 6.8×10²⁰ cm⁻³.", "undoped_gap_eV": 2.266, "gap_change_eV": -0.039, "conduction_edge": {"shift_eV": 0.067, "weight_kept_percent": 100, "on_the_dopant_percent": 1.1}, "valence_edge": {"shift_eV": 0.106, "weight_kept_percent": 98, "on_the_dopant_percent": 1.8}, "next_valleys": [{"band": "conduction", "at": "0.21 of the way from Γ to Z", "from_the_edge_when_undoped_eV": 0.136, "change_eV": -0.01}, {"band": "conduction", "at": "R", "from_the_edge_when_undoped_eV": 0.327, "change_eV": -0.011}], "free_holes": {"with_the_dopant": {"fermi_level_below_the_valence_edge_eV": 0.225, "fermi_level_below_the_conduction_edge_eV": 2.452, "optical_mass_in_electron_masses": 0.617, "unscreened_plasma_energy_eV": 1.23}, "undoped_in_a_uniform_background": {"gap_change_eV": -0.005, "fermi_level_below_the_valence_edge_eV": 0.233, "optical_mass_in_electron_masses": 0.616, "unscreened_plasma_energy_eV": 1.23}, "undoped_with_rigid_bands": {"fermi_level_below_the_valence_edge_eV": 0.219, "optical_mass_in_electron_masses": 0.631, "optical_mass_by_axis": {"across c": 0.6, "along c": 0.705}, "unscreened_plasma_energy_eV": 1.22, "states_at_the_fermi_level_per_eV_cm3": 6.5e+21}}, "band_at_the_fermi_surface": {"slope_over_the_undoped_band's": 1.02, "at_each_pair_of_k_points": [1.04, 1.03, 1.02, 1.01], "with_only_the_seven_nearest_put_down_to_the_array": 1.01, "with_the_array's_own_slowing": 0.99, "weight_kept_percent": 96, "on_the_dopant_percent": 2.3, "mostly_in_its_shell": "p", "on_the_replaced_atom_when_undoped_percent": 1.1}, "scattering_potential_for_holes_eV_ang3": 42.0}, "r²SCAN, a meta-GGA": {"k_mesh": "5×5×5, through Γ", "spin": "It was run without spin.", "outcome": "Each dopant gives 1 free hole to the host's valence band, or 6.8×10²⁰ cm⁻³.", "undoped_gap_eV": 1.92, "gap_change_eV": -0.007, "conduction_edge": {"shift_eV": 0.064, "weight_kept_percent": 100, "on_the_dopant_percent": 1.2}, "valence_edge": {"shift_eV": 0.071, "weight_kept_percent": 98, "on_the_dopant_percent": 2.2}, "next_valleys": [{"band": "conduction", "at": "0.21 of the way from Γ to Z", "from_the_edge_when_undoped_eV": 0.134, "change_eV": -0.01}, {"band": "conduction", "at": "R", "from_the_edge_when_undoped_eV": 0.267, "change_eV": -0.013}], "free_holes": {"with_the_dopant": {"fermi_level_below_the_valence_edge_eV": 0.203, "fermi_level_below_the_conduction_edge_eV": 2.116, "optical_mass_in_electron_masses": 0.664, "unscreened_plasma_energy_eV": 1.19}, "undoped_in_a_uniform_background": {"gap_change_eV": 0.028, "fermi_level_below_the_valence_edge_eV": 0.211, "optical_mass_in_electron_masses": 0.661, "unscreened_plasma_energy_eV": 1.19}, "undoped_with_rigid_bands": {"fermi_level_below_the_valence_edge_eV": 0.213, "optical_mass_in_electron_masses": 0.656, "optical_mass_by_axis": {"across c": 0.619, "along c": 0.743}, "unscreened_plasma_energy_eV": 1.2, "states_at_the_fermi_level_per_eV_cm3": 6.8e+21}, "rigid_bands'_change_with_spin_orbit_coupling": {"fermi_level's_depth_eV": 0.025, "optical_mass_percent": 3}}, "band_at_the_fermi_surface": {"slope_over_the_undoped_band's": 0.99, "at_each_pair_of_k_points": [0.99, 0.99, 0.99, 0.98], "with_only_the_seven_nearest_put_down_to_the_array": 0.98, "with_the_array's_own_slowing": 0.96, "weight_kept_percent": 95, "on_the_dopant_percent": 2.7, "mostly_in_its_shell": "d", "on_the_replaced_atom_when_undoped_percent": 1.1}, "scattering_potential_for_holes_eV_ang3": 40.0}, "TASK, a meta-GGA made for band gaps": {"k_mesh": "5×5×5, through Γ", "spin": "It was run without spin.", "outcome": "Each dopant gives 1 free hole to the host's valence band, or 6.8×10²⁰ cm⁻³.", "undoped_gap_eV": 2.321, "gap_change_eV": -0.009, "conduction_edge": {"shift_eV": 0.072, "weight_kept_percent": 99, "on_the_dopant_percent": 1.2}, "valence_edge": {"shift_eV": 0.081, "weight_kept_percent": 98, "on_the_dopant_percent": 2.4}, "next_valleys": [{"band": "conduction", "at": "0.21 of the way from Γ to Z", "from_the_edge_when_undoped_eV": 0.366, "change_eV": -0.017}, {"band": "conduction", "at": "R", "from_the_edge_when_undoped_eV": 0.37, "change_eV": -0.017}], "free_holes": {"with_the_dopant": {"fermi_level_below_the_valence_edge_eV": 0.208, "fermi_level_below_the_conduction_edge_eV": 2.521, "optical_mass_in_electron_masses": 0.651, "unscreened_plasma_energy_eV": 1.2}, "undoped_in_a_uniform_background": {"gap_change_eV": 0.019, "fermi_level_below_the_valence_edge_eV": 0.218, "optical_mass_in_electron_masses": 0.645, "unscreened_plasma_energy_eV": 1.21}, "undoped_with_rigid_bands": {"fermi_level_below_the_valence_edge_eV": 0.22, "optical_mass_in_electron_masses": 0.64, "optical_mass_by_axis": {"across c": 0.608, "along c": 0.718}, "unscreened_plasma_energy_eV": 1.21, "states_at_the_fermi_level_per_eV_cm3": 6.5e+21}}, "band_at_the_fermi_surface": {"slope_over_the_undoped_band's": 0.98, "at_each_pair_of_k_points": [0.98, 0.99, 0.99, 0.98], "with_only_the_seven_nearest_put_down_to_the_array": 0.97, "with_the_array's_own_slowing": 0.95, "weight_kept_percent": 95, "on_the_dopant_percent": 3.0, "mostly_in_its_shell": "d", "on_the_replaced_atom_when_undoped_percent": 1.0}, "scattering_potential_for_holes_eV_ang3": 46.0, "notes": ["This method puts another state lowest at the conduction edge's k-point than the others do, so its edge and its change of gap are that state's."]}, "LAK, a meta-GGA made for gaps and bonding": {"k_mesh": "5×5×5, through Γ", "spin": "It was run without spin.", "outcome": "Each dopant gives 1 free hole to the host's valence band, or 6.8×10²⁰ cm⁻³.", "undoped_gap_eV": 2.325, "gap_change_eV": -0.013, "conduction_edge": {"shift_eV": 0.066, "weight_kept_percent": 100, "on_the_dopant_percent": 1.1}, "valence_edge": {"shift_eV": 0.079, "weight_kept_percent": 97, "on_the_dopant_percent": 2.6}, "next_valleys": [{"band": "conduction", "at": "0.21 of the way from Γ to Z", "from_the_edge_when_undoped_eV": 0.137, "change_eV": -0.012}, {"band": "conduction", "at": "R", "from_the_edge_when_undoped_eV": 0.323, "change_eV": -0.017}], "free_holes": {"with_the_dopant": {"fermi_level_below_the_valence_edge_eV": 0.191, "fermi_level_below_the_conduction_edge_eV": 2.503, "optical_mass_in_electron_masses": 0.703, "unscreened_plasma_energy_eV": 1.16}, "undoped_in_a_uniform_background": {"gap_change_eV": 0.024, "fermi_level_below_the_valence_edge_eV": 0.199, "optical_mass_in_electron_masses": 0.699, "unscreened_plasma_energy_eV": 1.16}, "undoped_with_rigid_bands": {"fermi_level_below_the_valence_edge_eV": 0.201, "optical_mass_in_electron_masses": 0.695, "optical_mass_by_axis": {"across c": 0.662, "along c": 0.77}, "unscreened_plasma_energy_eV": 1.16, "states_at_the_fermi_level_per_eV_cm3": 7e+21}}, "band_at_the_fermi_surface": {"slope_over_the_undoped_band's": 0.99, "at_each_pair_of_k_points": [0.99, 0.99, 0.99, 0.98], "with_only_the_seven_nearest_put_down_to_the_array": 0.97, "with_the_array's_own_slowing": 0.95, "weight_kept_percent": 94, "on_the_dopant_percent": 3.2, "mostly_in_its_shell": "d", "on_the_replaced_atom_when_undoped_percent": 1.1}, "scattering_potential_for_holes_eV_ang3": 45.0}, "agreement": "The methods agree on the number of free carriers. At the undoped lattice the gap narrows in HSE06 and LAK, and changes by no more than 0.01 eV in r²SCAN and TASK. Against the rigid bands', the optical mass changes by no more than 8% in HSE06, r²SCAN, TASK and LAK."}, "repeat_in_a_second_code": {"method": "This case was drawn to be run in PBEsol in both VASP and Quantum ESPRESSO 7.5 (PseudoDojo's norm-conserving potentials, at 90 Ry), on the same structure and k-points. That tests the programs and potentials, and not the functional or our unfolding, since both take VASP's weights. Nor are these strains predictions, as the atoms aren't at rest in PBEsol.", "gap_change_eV": {"VASP": -0.001, "Quantum ESPRESSO": -0.001}, "valence_band's_slope_over_the_undoped_one's": {"VASP": 0.985, "Quantum ESPRESSO": 0.985, "difference_percent": 0}, "scattering_potential_for_holes_eV_ang3": {"VASP": 34, "Quantum ESPRESSO": 34, "difference_percent": 0}, "linear_strain_over_the_dopants'_density_ang3": {"VASP": -3.56, "Quantum ESPRESSO": -3.56, "difference_percent": 0}}, "run_times": ["PBEsol bands of the doped cell in Quantum ESPRESSO (64 atoms): 1,937 s on 32 vCPUs (AMD EPYC).", "PBEsol bands of the undoped cell in Quantum ESPRESSO (64 atoms): 2,335 s on 32 vCPUs (AMD EPYC)."]}